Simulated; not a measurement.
{"formula": "KLiSeO3·2H2O", "space_group": "P1", "property": "electric field gradients and quadrupole couplings", "method": {"name": "r²SCAN", "program": "dft", "known_error": "In our tests on 74 crystals, 83 quadrupole couplings of various elements lay typically 10% from the measured ones, and within 25% four times in five, though small ones can be far off."}, "notes": ["The gradients are for atoms at rest. Vzz is the tensor's principal value of largest size. A coupling is the size of eQVzz/h, for the isotope's tabulated quadrupole moment Q (Stone, IAEA, INDC(NDS)-0833, 2021). A site's number counts its element's sites in the structure's order.", "Our tests had no ²H. Where water or a CH₃, NH₃ or NH₄ group turns, a measured coupling is an average, and can be far smaller.", "The remaining notes are on the crystal's structure and ground state.", "The gap in r²SCAN is typically 20 to 30% too narrow, by our tests."], "caution": "Some of these results are doubtful; see the notes after them.", "structure": {"cell": {"a": 4.567, "b": 5.741, "c": 6.188, "alpha": 68.04, "beta": 75.42, "gamma": 87.83}, "sites": [["K", "1a", 0, 0, 0], ["Li", "1a", 0.3081, 0.2144, 0.4127], ["H", "1a", 0.3908, 0.4469, -0.001], ["H", "1a", 0.6971, 0.2565, 0.6146], ["H", "1a", 0.7358, 0.4513, 0.0047], ["H", "1a", 0.7281, 0.004, 0.5885], ["Se", "1a", 0.2302, 0.6504, 0.5754], ["O", "1a", 0.0413, 0.4329, 0.5294], ["O", "1a", 0.0635, 0.922, 0.454], ["O", "1a", 0.0977, 0.5788, 0.8779], ["O", "1a", 0.5399, 0.3514, 0.0843], ["O", "1a", 0.5701, 0.1072, 0.6443]], "relaxed_in": "r²SCAN", "starting_structure": "a calculated one from the Alexandria database"}, "values": {"sites": {"K": {"Vzz_1e21_V_per_m2": 1.75, "asymmetry": 0.7, "isotope": "39K", "quadrupole_coupling_size_MHz": 2.55, "highest_NQR_line_MHz": 1.37}, "Li": {"Vzz_1e21_V_per_m2": 0.082, "asymmetry": 0.63, "Vzz_axis": "towards a neighbouring O", "isotope": "7Li", "quadrupole_coupling_size_MHz": 0.079, "highest_NQR_line_MHz": 0.042}, "H1": {"Vzz_1e21_V_per_m2": 3.03, "asymmetry": 0.13, "isotope": "2H", "quadrupole_coupling_size_MHz": 0.209, "highest_NQR_line_MHz": 0.164}, "H2": {"Vzz_1e21_V_per_m2": 3.27, "asymmetry": 0.12, "isotope": "2H", "quadrupole_coupling_size_MHz": 0.226, "highest_NQR_line_MHz": 0.176}, "H3": {"Vzz_1e21_V_per_m2": 3.05, "asymmetry": 0.13, "isotope": "2H", "quadrupole_coupling_size_MHz": 0.211, "highest_NQR_line_MHz": 0.165}, "H4": {"Vzz_1e21_V_per_m2": 2.97, "asymmetry": 0.13, "isotope": "2H", "quadrupole_coupling_size_MHz": 0.205, "highest_NQR_line_MHz": 0.16}, "Se": {"Vzz_1e21_V_per_m2": -34.4, "asymmetry": 0.03}, "O1": {"Vzz_1e21_V_per_m2": 13.9, "asymmetry": 0.06, "isotope": "17O", "quadrupole_coupling_size_MHz": 8.61, "highest_NQR_line_MHz": 2.58}, "O2": {"Vzz_1e21_V_per_m2": 13.5, "asymmetry": 0.04, "isotope": "17O", "quadrupole_coupling_size_MHz": 8.39, "highest_NQR_line_MHz": 2.51}, "O3": {"Vzz_1e21_V_per_m2": 13.4, "asymmetry": 0.1, "isotope": "17O", "quadrupole_coupling_size_MHz": 8.29, "highest_NQR_line_MHz": 2.48}, "O4": {"Vzz_1e21_V_per_m2": -12.2, "asymmetry": 0.86, "isotope": "17O", "quadrupole_coupling_size_MHz": 7.57, "highest_NQR_line_MHz": 2.05}, "O5": {"Vzz_1e21_V_per_m2": -12.2, "asymmetry": 0.84, "isotope": "17O", "quadrupole_coupling_size_MHz": 7.55, "highest_NQR_line_MHz": 2.05}}}, "ground_state": {"method": "r²SCAN", "program": "dft", "energy_above_hull_meV_per_atom": 7, "magnetic_order": "none"}, "notes_on_the_results": {"notes": ["Where the asymmetry is near 1, Vzz's sign and axis say little."]}, "run_times": {"this_property": ["r²SCAN single point with electric field gradients (12 atoms, 280 k-points): 12 s on 16 vCPUs (Intel Xeon)."]}}